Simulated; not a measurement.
{"formula": "Ru2Sn3", "space_group": "P-4c2", "property": "orbital make-up of the electronic states", "method": {"name": "r²SCAN, with Löwdin's projections of the states", "program": "our DFT code", "known_error": "In our tests on 61 crystals, our DFT code and VASP agreed within 0.05 eV on a centre and 1 point on a share nine times in ten, but another choice of orbitals often changes a share by 10 to 60% of itself, and typically moves a centre by 0.1 eV, or by 0.3 for an early metal's d and 0.7 for a metal's p."}, "notes": ["Our DFT code projects the states on free atoms' orbitals, made orthogonal by Löwdin's method, and our own script averages over energy, so counts and shares are approximate.", "A shell's centre is the mean energy of the middle 80% of its filled states, over all its element's atoms, and its marks are the means around their 10% and 90% points. Its count includes its share of the bonds, so a formally empty shell has one too.", "Energies are from the Fermi level, and states are counted down to −12 eV, or −17 for Sn 5s and Sn 5p. A shell may have gaps between its marks, so its centre is a mean and needn't be a level. Weight in a distant band can pull a mark far out, and the centre too.", "Densities of states are of both spins, and are converged to about 5%, except beside narrow peaks and in dips. Those at the Fermi level are averaged over about 0.1 eV, so beside a steep edge they take in its tail.", "The rest of the states lies in shells that aren't named, such as most elements' outer s, or in no orbital, as between the atoms. Most metals' empty p shells aren't projected on, so their neighbours' counts and shares take in part of that weight.", "These states are calculated without spin–orbit coupling, which would split Sn 5p."], "caution": "The crystal's structure or ground state is in some doubt; see the notes after the results.", "structure": {"cell": {"a": 6.196, "c": 9.973}, "sites": [["Ru", "2a", 0, 0, 0.25], ["Ru", "2d", 0.5, 0.5, 0], ["Ru", "4i", 0, 0.5, 0.1238], ["Sn", "4e", 0.3205, 0.3205, 0.25], ["Sn", "8j", 0.1582, 0.2782, 0.9159]], "relaxed_in": "r²SCAN", "starting_structure": "a measured one from the Crystallography Open Database"}, "values": {"filled_shells": {"Ru 4d": {"electrons_per_atom": 7.6, "centre_eV": -2.52, "lower_mark_eV": -4.9, "upper_mark_eV": -1.1}, "Sn 5s": {"electrons_per_atom": 1.4, "centre_eV": -7.86, "lower_mark_eV": -10.3, "upper_mark_eV": -3.5}, "Sn 5p": {"electrons_per_atom": 2.4, "centre_eV": -3.86, "lower_mark_eV": -8.2, "upper_mark_eV": -1.5}}, "states_at_the_fermi_level_per_eV_per_atom": null, "mean_states_per_eV_per_atom_in_ranges_from_the_fermi_level": {"−1.5 to 0 eV": 0.53, "−0.3 to 0 eV": 0.01, "0 to 0.3 eV": 0.25, "0 to 1.5 eV": 0.51}, "shares_at_the_fermi_level_percent": {"Ru 4d": 77, "Sn 5p": 16, "Sn 5s": 4, "the rest": 2}, "states_at_the_fermi_level_per_eV_per_atom_of_its_element": null}, "ground_state": {"method": "r²SCAN", "program": "our DFT code", "energy_above_hull_meV_per_atom": 0, "magnetic_order": "none"}, "notes_on_the_results": {"notes": ["No value is given for the states at the Fermi level, since the states vary too steeply with energy there for an average to describe them.", "Within 1.5 eV of the Fermi level the density of states, per eV and atom and averaged over about 0.1 eV, is highest (1.37) at −1.15 eV. Within 1.5 eV of the Fermi level it is lowest (0.012) at −0.15 eV.", "The remaining notes are on the crystal's structure and ground state.", "The ground state's bands, in r²SCAN, touch or overlap only slightly, and that functional can close a real gap."]}, "run_times": {"this_property": ["Our DFT code, r²SCAN single point with density of states (20 atoms, 144 k-points, 847-point k-mesh for the density of states): 67 s on 16 vCPUs (AMD EPYC)."]}}